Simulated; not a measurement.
{"formula": "C14H10Li2O6", "space_group": "P2_1/c", "property": "lattice thermal conductivity", "of": {"temperature_K": 600}, "method": {"name": "the phonons' Boltzmann equation with three-phonon, four-phonon and isotope scattering, and wave-like tunnelling between branches, on forces from r²SCAN+rVV10", "program": "The DFT code, phono3py 4.13 and FourPhonon 1.3, with our own scripts for the force constants", "known_error": "In our tests near 300 K, some in PBEsol, crystals that were too anharmonic for this method or had imaginary modes came out at 0.3 to 4 times the measured value."}, "notes": ["An element's sites are numbered in the order in which the structure lists them.", "Wavevectors q are in the reciprocal axes of the conventional cell.", "The remaining notes are on the crystal's structure and ground state.", "The gap in r²SCAN+rVV10 is typically 20 to 30% too narrow, by our tests."], "caution": "Some of these results are doubtful; see the notes after them.", "values": {"conductivity_W_per_m_K": null}, "structure": {"cell": {"a": 8.031, "b": 5.059, "c": 14.655, "beta": 95.41}, "sites": [["Li", "4e", 0.007, 0.0421, 0.091], ["H", "4e", 0.0126, 0.1022, 0.3369], ["H", "4e", 0.0761, 0.7283, 0.7433], ["H", "4e", 0.2297, 0.0767, 0.5972], ["H", "4e", 0.2855, 0.1697, 0.288], ["H", "4e", 0.4071, 0.7208, 0.1974], ["C", "4e", 0.2838, 0.6663, 0.8779], ["C", "4e", 0.3206, 0.0295, 0.9959], ["C", "4e", 0.3635, 0.1069, 0.6053], ["C", "4e", 0.3644, 0.0362, 0.331], ["C", "4e", 0.3886, 0.6625, 0.4372], ["C", "4e", 0.4351, 0.1953, 0.0567], ["C", "4e", 0.4647, 0.5639, 0.161], ["O", "4e", 0.0537, 0.7365, 0.6767], ["O", "4e", 0.1226, 0.6878, 0.8645], ["O", "4e", 0.1663, 0.0596, 0.9991]], "relaxed_in": "r²SCAN+rVV10", "starting_structure": "a measured one from the Crystallography Open Database"}, "ground_state": {"method": "r²SCAN+rVV10", "program": "dft", "energy_above_hull_meV_per_atom": 166, "magnetic_order": "none"}, "notes_on_the_results": {"notes": ["The conductivity isn't settled, since the calculation gives its phonons a mean width of 20.3% of their frequencies, counting none as over 100%, which is too wide for the method, whose limit is 8%. That width may be the method's error, since the crystal has stiff bonds, with phonons up to 3504 cm⁻¹, and where such bonds swing, as in a molecular ion, this method can overstate four-phonon scattering. Without four-phonon scattering, whose calculated rates are unsure once they are so high, the mean width would be 3.5%. The fitted force constants give no imaginary phonon.", "Much of the heat would pass by tunnelling between modes, which this method overestimates in a crystal of weakly bound layers, chains or molecules. The solution itself came to 2.13 W/(m K), as a mean over directions. That and the figures below may be far off, and count as no values. In our tests, crystals that were too anharmonic mostly came out at 0.4 to 0.9 times their measured conductivities, but CuI at 4 times. The force constants were fitted to the forces in 70 randomly displaced supercells, with Born charges found by perturbation theory with r²SCAN.", "By direction, the solution came to 2.93 W/(m K) along a, 1.74 along b and 1.64 along c, and its principal values are 1.57, 1.74 and 3.08. The lowest lies 13° from c. The lowest isn't settled, since much of it is tunnelling between modes, which this method overestimates across weakly bound layers or chains. The middle principal value, 1.74, may be too high, since 89% of it is tunnelling between modes, which this method overestimates across weakly bound chains or molecules.", "The heat capacity is 2.97 MJ/(m³ K). In displacements as large as classical thermal motion's, the cubic forces are 18% of the harmonic ones. The strongest bonds set that figure, which says little of a loosely held atom. Over all the modes, most of which carry little heat, the phonons' widths are on average 20.3% of their frequencies, and would be 3.5% without four-phonon scattering. Four-phonon collisions make 45% of the scattering of those that carry the heat.", "Half of the heat is carried by phonons below 44 cm⁻¹, and nine tenths below 237, in a spectrum that reaches 3504 and whose widest gap runs from 1681 to 3147. Half is carried by free paths of over 3.1 nm, in modes that hold 0.57% of the heat capacity. Half is carried by phonons that are faster than 2.0 km/s, and half by those that live longer than 1.3 ps. These medians follow whichever modes still carry the heat, so more scattering can raise them.", "By frequency, in steps of 50 cm⁻¹ from zero, the shares of the heat are 56, 27, 4, 2, 2, 1, 0, 2, 0 and 3%, with 4% above 500. By branch, counted from the lowest at each wavevector, the first 6 carry 15, 26, 7, 17, 7 and 3%, and the other 186 together 25%.", "These are the 8 modes with the largest shares of the heat on this mesh of 63 wavevectors, each with its number of equivalent wavevectors, its frequency, speed and lifetime, and their joint share: branch 4 at q = (0, 0, 1/3), ×2, 34 cm⁻¹, 3.5 km/s, 4.3 ps, 6.4%; branch 1 at q = (0, 0, 1/3), ×2, 16 cm⁻¹, 2.4 km/s, 8.9 ps, 6.2%; branch 2 at q = (1/3, 0, 0), ×2, 29 cm⁻¹, 3.2 km/s, 2.2 ps, 5.4%; branch 5 at q = (0, 1/7, 1/3), ×4, 55 cm⁻¹, 3.6 km/s, 1.3 ps, 4.6%; branch 2 at q = (0, 1/7, 1/3), ×4, 22 cm⁻¹, 1.8 km/s, 5.6 ps, 4.5%; branch 2 at q = (0, 1/7, 0), ×2, 27 cm⁻¹, 2.7 km/s, 3.7 ps, 4.1%; branch 2 at q = (0, 0, 1/3), ×2, 23 cm⁻¹, 2.8 km/s, 4.2 ps, 3.9%; branch 4 at q = (0, 2/7, 1/3), ×4, 44 cm⁻¹, 2.5 km/s, 2.0 ps, 2.7%. The modes nearest Γ also stand for the longer waves that the mesh misses, so their shares, and those of the lowest frequencies, depend on the mesh. The four-phonon rates are sampled at random, so the lifetime and share of a mode that is scattered mostly that way can be far off.", "It would be 17% higher without four-phonon scattering, the same with one isotope of each element, and the same by relaxation times. Tunnelling between modes gives 89% of it, or 1.9 W/(m K), which is left out of the shares of the heat above. In grains of 100 nm, whose walls scatter every phonon, it is 2.12 W/(m K), or 100% as much. That includes 1.9 W/(m K) of tunnelling, which was calculated again with the walls' scattering added to the modes' widths. Of the heat in those grains, tunnelling aside, half is carried below 44 cm⁻¹ and nine tenths below 257, and the lowest three branches carry 47%. Tunnelling isn't calculated again for the mean values without four-phonon scattering and with one isotope of each element, but is held at 1.9 W/(m K).", "By the fitted force constants, the lowest optical mode at Γ is 34 cm⁻¹, moving the atoms mostly along a, with 60% of its kinetic energy on C and 32% on O (12% on O3 and 12% on O2); and the lowest mode of the waves that double the cell, at q = (0, 0, 1/2), is 23 cm⁻¹, moving the atoms mostly along a, with 58% of its kinetic energy on C and 33% on O (11% on O2 and 11% on O3). Under 40 cm⁻¹ the fit can be off by tens of cm⁻¹, and can hide a weak instability. A mode can be low because its atoms are heavy, so these shares needn't show which atom is held most loosely.", "At 600 K its phonons are strongly damped. Heat then also shifts their frequencies, which is left out, and can change the value by a third or more. The widths and the four-phonon share may be too high, and the conductivity too low, since the crystal has stiff bonds, with phonons up to 3504 cm⁻¹, and where such bonds swing, as in a molecular ion, this method can overstate four-phonon scattering. Hydrogen's zero-point motion is large, and its effect on the force constants is left out. In our test, r²SCAN gave LiH 1.5 times its measured conductivity, and NaH 3 times a pressed pellet's.", "In its harmonic spectrum, by frozen waves, a mode at Γ or on the zone's boundary is too soft, beside the calculation's noise, to be sure of its frequency or that it's real."]}, "run_times": {"this_property": ["Drawing of randomly displaced supercells: 15 s on 4 vCPUs (AMD EPYC).", "r²SCAN+rVV10 single point, 74 runs: from 12 s (256 atoms, 2 k-points) to 60 s (320 atoms, 2×2×2 k-mesh) on 16 vCPUs, summing to 28 min.", "r²SCAN DFPT permittivity and Born charges with their ground state (64 atoms, 48 k-points, further k-points of its own for the field's response): 31 s on 16 vCPUs (AMD EPYC).", "phono3py and FourPhonon, phonon Boltzmann transport with three-phonon scattering and randomly sampled four-phonon processes, after a fit of force constants to given forces (64 atoms, 63 three-phonon q-points): 30 min on 32 vCPUs (AMD EPYC).", "Together these used 24 vCPU-hours."]}}